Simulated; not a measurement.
{"formula": "Mg2AgAu2", "space_group": "P4/mbm", "property": "optical response and colour of a metal", "method": {"name": "r²SCAN", "program": "dft", "known_error": "In our tests on 21 metals, its reflectance near 633 nm missed the measured one by 4 percentage points in the median, but by 19 to 28 in copper, TiN and AuAl₂, and in an earlier test by 38 in VN."}, "notes": ["The spectrum is that of independent particles, without local fields or spin–orbit coupling. The free electrons' damping isn't calculated, but taken as 0.1 eV. The transitions between bands are smeared by 0.1 eV, and their lifetimes, which would smooth peaks and dips, are left out.", "A reflectance is a flat surface's at normal incidence, and the colour is that of its mirror reflection in daylight. They and ε are means over polarisations. The film is free-standing and has that mean ε, and the sunlight is AM1.5G. The sphere is far smaller than the wavelength, and a value for a range is a mean over photon energy.", "r²SCAN puts the filled d bands of Ag and Au too high, so any transitions from them begin too low, in a true metal by some tenths of an eV.", "The lowest plasmon is taken as the first energy at which ε₁ rises through zero with an ε₂ under 2, or under 5 if that zero is sharp. The strongest peak of energy loss can lie far higher."], "values": {"unscreened_plasma_energy_of_free_electrons_eV": 6.97, "least_unscreened_plasma_energy_over_polarisations_eV": 6.81, "polarisation_of_plasmon_and_onset": "none, as they are those of the mean ε", "lowest_plasmon_eV": 7.71, "interband_onset_eV": null, "reflectance_percent": {"450 nm": 81, "550 nm": 84, "633 nm": 84, "650 nm": 84}, "permittivity_at_633_nm": {"ε1": -23, "ε2": 11}, "interband_ε2": {"0.5 eV": 98, "0.75 eV": 62, "1 eV": 34, "1.25 eV": 22, "1.5 eV": 21, "2 eV": 9.6, "3 eV": 3.1, "5 eV": 3.1}, "plasmonic_quality_−ε1/ε2_at_633_nm": 2.1, "colour_CIELAB": {"L*": 93, "a*": 0, "b*": 2, "C*": 2}, "sunlight_absorbed_by_an_opaque_piece_percent": 16, "daylight_through_a_10_nm_film_percent": 31, "width_of_hyperbolic_range_eV": 0.0, "absorption_of_a_small_sphere_in_water_um2_per_um3": {"400 to 700 nm": 16, "700 to 1350 nm": 1.9}, "mean_interband_ε2_from_800_to_2500_nm": 42}, "structure": {"cell": {"a": 7.499, "c": 3.276}, "sites": [["Mg", "4g", 0.1621, 0.6621, 0], ["Ag", "2b", 0, 0, 0.5], ["Au", "4h", 0.3633, 0.8633, 0.5]], "relaxed_in": "r²SCAN", "starting_structure": "a calculated one from the Alexandria database"}, "ground_state": {"method": "r²SCAN", "program": "dft", "energy_above_hull_meV_per_atom": 67, "magnetic_order": "none"}, "notes_on_the_results": {"notes": ["The free electrons' plasma energy is 6.97 eV (6.8 across c and 7.3 along c). With the transitions between bands, the lowest plasmon lies at 7.71 eV, where the mean ε₁ rises through zero and ε₂, with the free electrons' part, is 1.7. By axis, the lowest plasmons are: 7.65 eV across c and 7.82 eV (a zero at 6.24 eV is too damped) along c.", "The mean ε₂ of the transitions between bands is already over 1 at 0.3 eV, the lowest energy that is looked at, so no onset is given. A clear window, in which it stays under 1 just above the plasmon, is looked for only where the plasmon lies under 5 eV.", "The absorption of a small sphere of it in water has no strong, clear peak between 0.5 and 5 eV, but rises to 110 μm² per μm³ by 5 eV. The sphere's plasmon needs ε₁ near −3.5 and a small ε₂.", "From 6.24 eV to 6.56 eV, ε₁ is negative for one polarisation and positive for another, and that is the widest of several such stretches. But to count as hyperbolic it has to be larger in size than ε₂ in both, and no such range is 0.05 eV wide. Within that stretch it comes nearest at 6.44 eV, where ε is −0.80 + 2.5i across c and 0.20 + 3.0i along c."]}, "run_times": {"this_property": ["r²SCAN single point with independent-particle optics (10 atoms, 288 k-points, 144-point k-mesh for the optics, 133 bands, k·p interpolation between the k-points): 81 s on 4 vCPUs (Intel Xeon)."]}}